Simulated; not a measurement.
{"formula": "C14H22N2Sn", "space_group": "Cmcm", "property": "refractive index and optical absorption", "method": {"name": "r²SCAN+rVV10 by independent particles, moved to HSE06's gap, without excitons, local fields, phonons or spin–orbit coupling", "program": "dft", "known_error": "In our tests on three crystals of molecules or rare-gas atoms the refractive index was 6 to 9% too high, partly because their relaxed cells are denser than the measured ones."}, "notes": ["Local fields, which are strong in a molecule or a molecular ion, would lower the index most along its bonds, and can halve the birefringence.", "The onsets rest on HSE06's gap, which is too narrow in such crystals, and leave out excitons, which lower a real edge and so take back much of that error, or reverse it. In our two tests, that gap lay 0.3 and 0.4 eV above the measured edge of absorption.", "Coordinates of k are in the reciprocal axes of the conventional cell."], "caution": "Some of these results are doubtful; see the notes after them.", "values": {"refractive_index_at_long_wavelengths": 1.83, "electronic_permittivity": 3.35, "refractive_index_at_589_nm": 1.93, "refractive_index_at_589_nm_by_polarisation": {"along a": 1.72, "along b": 2.16, "along c": 1.88}, "birefringence_at_long_wavelengths": 0.308, "birefringence_at_589_nm": 0.439, "abbe_number": null, "onset_of_direct_absorption_at_1_per_μm_eV": 3.05, "onset_above_band_gap_eV": 0.53, "onset_of_direct_absorption_at_10_per_μm_eV": 3.06, "direct_absorption_at_589_nm_per_μm": 0, "efficiency_of_an_ideal_solar_cell_0.5_μm_thick_by_direct_absorption_percent": 3.2}, "structure": {"cell": {"a": 6.793, "b": 10.517, "c": 19.386}, "sites": [["N", "8f", 0, 0.1608, 0.1815], ["H", "8f", 0, 0.0782, 0.6228], ["H", "8f", 0, 0.2793, 0.6865], ["H", "8f", 0, 0.3406, 0.0368], ["H", "16h", 0.1306, 0.3672, 0.1143], ["H", "16h", 0.1809, 0.1443, 0.0164], ["H", "16h", 0.2051, 0.0243, 0.0791], ["H", "16h", 0.1837, 0.3266, 0.5928], ["Sn", "4c", 0, 0.3154, 0.25], ["C", "8f", 0, 0.0432, 0.2126], ["C", "8f", 0, 0.0748, 0.6785], ["C", "8f", 0, 0.1792, 0.106], ["C", "8f", 0, 0.1898, 0.7142], ["C", "8f", 0, 0.3223, 0.0922], ["C", "16h", 0.1864, 0.1259, 0.0718]], "relaxed_in": "r²SCAN+rVV10", "starting_structure": "a measured one from the Crystallography Open Database"}, "ground_state": {"method": "r²SCAN+rVV10", "program": "dft", "energy_above_hull_meV_per_atom": 113, "magnetic_order": "none"}, "notes_on_the_results": {"notes": ["Every transition is moved up by 0.55 eV, which makes the least direct gap 3.05 eV, as in HSE06. The band gap in HSE06 is 2.52 eV, and without phonons nothing is absorbed between the two.", "The transition across r²SCAN+rVV10's least direct gap, at a point near k = (0.29, 0, 0), is allowed: its Kane energy 2|p|²/m is 1.26 eV, as a mean over polarisations (0.59 along a, 3.2 along b and 0.00 along c). Several states lie at each end, and the Kane energy is summed over those at one end.", "Some polarisation reaches 1 per μm at 3.05 eV, and at 4.12 eV all of them do, a spread of 1.07 eV. By axis, it is first reached at 3.05 eV along a, 3.05 eV along b and 3.97 eV along c.", "Up to 10 eV, the mean ε₂, smoothed by 0.1 eV, has 5 peaks, of which the lowest in energy and the most prominent are 3.5 at 3.2 eV, 3.1 at 4.6 eV, 2.3 at 6.5 eV and 2.2 at 7.2 eV.", "The mean index rises by 0.1208 from 656 to 486 nm, for an Abbe number of 7.7, which doesn't count, since with phonons the crystal would absorb some of that light across its indirect gap.", "Sunlight (AM1.5G) offers 5.9 mA/cm² above the band gap of 2.52 eV, of which a film 500 nm thick on a mirror, with no reflection at its front, absorbs 1.6 by direct transitions. With only the radiative loss of a perfect absorber with that gap, a film's efficiency would be 3.2%. With so indirect a gap a real film also absorbs with a phonon's help, as silicon does, and could be far more efficient.", "The remaining notes are on the crystal's structure and ground state.", "In our tests on crystals of molecules, so narrow a gap in r²SCAN+rVV10 was typically 25 to 40% narrower than HSE06's, which may itself be too narrow."]}, "run_times": {"this_property": ["HSE06 single point with band energies (78 atoms, 16 k-points, bands at 3 k-points): 26 s on 32 vCPUs (Intel Xeon).", "r²SCAN+rVV10 single point with independent-particle optics (78 atoms, 24 k-points, 12-point k-mesh for the optics, 278 bands, k·p interpolation between the k-points): 53 s on 16 vCPUs (Intel Xeon).", "r²SCAN+rVV10 single point with independent-particle optics (78 atoms, 24 k-points, 1 k-point for the optics, 99 empty bands): 29 s on 16 vCPUs (Intel Xeon).", "Together these used 36 vCPU-minutes."]}}